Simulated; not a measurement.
{"formula": "YbCdTiSbO7", "space_group": "Imma", "property": "electric field gradients and quadrupole couplings", "method": {"name": "r²SCAN", "program": "dft", "known_error": "In our tests on 74 crystals, none a known magnet or with a U, 83 quadrupole couplings lay typically 10% from the measured ones, but small ones can be far off, and in four salts with nearly degenerate d orbitals Fe's Mössbauer splittings were mostly 1.6 to 3 times too large."}, "notes": ["The gradients are for atoms at rest. Vzz is the tensor's principal value of largest size. A coupling is the size of eQVzz/h, for the isotope's tabulated quadrupole moment Q (Stone, IAEA, INDC(NDS)-0833, 2021). A site's number counts its element's sites in the structure's order.", "Spin–orbit coupling is left out, which can move the gradients at and beside Yb and Sb. In our tests it moved some heavy elements' by next to nothing, and Bi's in Bi₂Se₃ by over half.", "The gradients are those of the magnetic state, whose order, uneven filling of the orbitals or slight distortion can give a site a gradient or an asymmetry that the structure's symmetry forbids. Where it makes a site's atoms differ, the largest is given. An NQR line leaves out the hyperfine field of that order, which would split it.", "The remaining notes are on the crystal's structure and ground state.", "r²SCAN binds trivalent Yb too weakly, by about 0.6 eV for each Yb atom beyond its usual error, and divalent YbCl₂ by 0.4, in our tests against measurement. It also puts Yb's filled 4f levels too high, which narrows the gap of a compound of divalent Yb or closes it.", "Beside the open 4f shell of trivalent Ce, Eu or Yb, the gap in r²SCAN usually opens at the 4f levels, and was 4 to 8 times too narrow in our tests on five oxides.", "With spin–orbit coupling a gap in r²SCAN is usually too narrow, so it needn't be nearer the real one than the gap without.", "r²SCAN can choose the wrong magnetic order, or give one to a crystal that really has none."], "caution": "Some of these results are doubtful; see the notes after them.", "structure": {"cell": {"a": 7.089, "b": 7.317, "c": 10.157}, "sites": [["Yb", "4a", 0, 0, 0], ["Cd", "4c", 0.25, 0.25, 0.25], ["Ti", "4d", 0.25, 0.25, 0.75], ["Sb", "4b", 0, 0, 0.5], ["O", "4e", 0, 0.25, 0.1187], ["O", "4e", 0, 0.25, 0.4206], ["O", "4e", 0, 0.25, 0.8236], ["O", "16j", 0.2065, 0.0549, 0.6216]], "relaxed_in": "r²SCAN", "starting_structure": "a calculated one from the Alexandria database"}, "values": {"sites": {"Yb": {"Vzz_1e21_V_per_m2": null}, "Cd": {"Vzz_1e21_V_per_m2": -14.1, "asymmetry": 0.43}, "Ti": {"Vzz_1e21_V_per_m2": -3.58, "asymmetry": 0.84, "isotope": "49Ti", "quadrupole_coupling_size_MHz": 21.4, "highest_NQR_line_MHz": 4.24}, "Sb": {"Vzz_1e21_V_per_m2": 7.31, "asymmetry": 0.75, "Vzz_axis": "towards a neighbouring O", "isotope": "121Sb", "quadrupole_coupling_size_MHz": 96.0, "highest_NQR_line_MHz": 26.4}, "O1": {"Vzz_1e21_V_per_m2": -2.85, "asymmetry": 0.75, "isotope": "17O", "quadrupole_coupling_size_MHz": 1.77, "highest_NQR_line_MHz": 0.487}, "O2": {"Vzz_1e21_V_per_m2": 8.01, "asymmetry": 0.86, "isotope": "17O", "quadrupole_coupling_size_MHz": 4.96, "highest_NQR_line_MHz": 1.34}, "O3": {"Vzz_1e21_V_per_m2": 1.24, "asymmetry": 0.59, "isotope": "17O", "quadrupole_coupling_size_MHz": 0.765, "highest_NQR_line_MHz": 0.217}, "O4": {"Vzz_1e21_V_per_m2": 7.06, "asymmetry": 0.36, "isotope": "17O", "quadrupole_coupling_size_MHz": 4.37, "highest_NQR_line_MHz": 1.28}}}, "ground_state": {"method": "r²SCAN", "program": "dft", "energy_above_hull_meV_per_atom": 0, "magnetic_order": "ferromagnetic", "kind_of_order_is_decided_in_this_method": false}, "notes_on_the_results": {"notes": ["In 10²¹ V/m², Vzz comes out as −19.2 (asymmetry 0.70) at Yb. That isn't given as a value, since the f shell may be partly filled, and this calculation can't be relied on for which of its orbitals are filled.", "By Löwdin's projections, Sb's p orbital along the axis of Vzz holds 0.59 electrons, and the two across it 0.59 each on average. These counts move charge from anions to cations, so they compare only between sites with like neighbours, and to about 0.03 electron. In our tests an imbalance of under 0.2 electron followed the gradient poorly.", "Where the asymmetry is near 1, Vzz's sign and axis say little.", "The remaining notes are on the crystal's structure and ground state.", "The magnetic order is undecided, since the lowest states are too close to rank with confidence."]}, "run_times": {"this_property": ["r²SCAN single point with electric field gradients (22 atoms, 180 k-points, spin-polarised): 1.8 min on 16 vCPUs (Intel Xeon).", "r²SCAN single point (22 atoms, 180 k-points, spin-polarised): 2.8 min on 16 vCPUs (Intel Xeon).", "Together these used 73 vCPU-minutes."]}}